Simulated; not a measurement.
{"material": "amorphous SiO₂/largely crystalline HfO₂ with an oxide layer of 50% Ge and 50% La", "family": "dipole layers between amorphous silica and largely crystalline hafnia", "design": {"dopant": "Ge", "codopant": "La", "share": 50}, "added_cations_1e14_per_cm2": {"Ge": 3.63, "La": 3.63}, "method": "Learned potentials made this structure. NEP89 quenched the two films, and PET-MAD relaxed them, and then, with every mass set to 25 u, melted the middle of the stack at 5000 K, held it at 3200 K for 4.5 ps, cooled it to 1400 K in 9 ps and then to 100 K, and relaxed it. r²SCAN at 500 eV (PAW, Γ point, dipole correction) then relaxed it for up to 12 steps, towards 0.12 eV/Å. Atoms tagged 0 stayed where the potentials put them, and those tagged 2 moved as one body. The undoped stacks' and crystalline oxides' values were calculated beforehand in the DFT code, with the same PAW files. A threshold shift is the vacuum step of a blank, which is the same stack with a layer of HfO₂, less this stack's.", "check_against_measurements": "This method missed its check: for six elements, differences between mean shifts were 0.32 V off, where 0.25 was allowed and predicting no change gives 0.44. That supports a large change's direction, and not its size. The other quantities are unchecked. No measured shift was compared for Ge.", "limits": "There is no silicon channel, gate metal or fixed charge, and the layer was put at the interface by hand. The potentials have no explicit long-range electrostatics. PET-MAD's energies favour large dipoles more than r²SCAN's do, so it probably exaggerates differences between layers. The slab's free faces can set its gap. The melt's height is fixed by an assumed volume for each oxide, which the added thickness mostly repeats.", "note": "This is one small glass. Its step scatters from glass to glass by 0.6 to 1.2 V, depending on the layer, so only the mean of many is a prediction. A state's shares are as the DFT code divides it among the atoms, and another division would give other shares.", "zero_of_the_shifts": "The blank only adds HfO₂ to HfO₂, which should shift nothing, yet its vacuum step lies 0.26 ± 0.05 V from that of the stack with no layer, for an unknown cause. So the zero of these shifts is unsure by about that much, and those from the blank were mostly more negative than the measured ones.", "threshold_shift_of_all_cells_V": {"mean": -0.325, "standard_error": 0.071, "cells": 128, "mean_from_the_stack_with_no_layer": -0.06}, "r2SCAN": {"vacuum_step_hafnia_less_silica_eV": -2.126, "slab_gap_eV": 3.957, "highest_filled_state_shares": {"O": 0.95, "Si": 0.05, "Hf": 0.0, "La": 0.0, "Ge": 0.0}, "lowest_empty_state_shares": {"O": 0.52, "Si": 0.01, "Hf": 0.25, "La": 0.08, "Ge": 0.13}, "threshold_shift_V": 0.264, "largest_force_left_eV_per_angstrom": 0.097, "dopants": {"Ge": {"effective_coordination_number": 4.27, "oxygen_bond_angstrom": 1.793, "share_of_its_oxygens_on_Si": 0.2, "share_of_its_oxygens_on_Hf": 0.6}, "La": {"effective_coordination_number": 4.92, "oxygen_bond_angstrom": 2.396, "share_of_its_oxygens_on_Si": 0.31, "share_of_its_oxygens_on_Hf": 0.56}}, "Si_O_Si_bridges": 45, "oxygens_on_one_Si": 7, "O_O_bonds": 0}, "structure_from_the_learned_potentials": {"cell_angstrom": [10.5, 10.5, 29.0], "elements": "O O O O Si O Si O O O O O Si O O Si Si Si O Si Si O O O Si O Si O O Si O O O Si O O O O O Si Si O O Si O O O O O Si Si O O O O O O Si Si O Si O O O Si Si O O Si O O Si O Hf Hf O O O O O O O O O O O O Hf O O Hf Hf O O O Hf Hf O O Hf O Hf Hf O Hf Hf Hf Hf O O Hf O Hf O O O O O O O O O O Hf O O O O Hf Hf Hf Hf O O O O Hf O Hf O O Hf O O La O O La Ge O Ge O Ge La O Ge O O O O O O La O O O", "tags": "0100111100100001010001101111000100100000111011001000101111110001101011012121122222111221122212221112111211211122221211112111212221121222222121111111111111111111111111", "positions_angstrom": [[7.958, 3.794, 7.55], [6.192, 8.749, 10.0], [5.118, 6.359, 5.249], [9.864, 5.05, 5.999], [2.95, 9.554, 9.533], [10.359, 4.239, 11.842], [3.252, 4.618, 10.512], [5.62, 2.935, 12.217], [9.252, 0.925, 7.701], [0.346, 1.408, 5.568], [4.709, 5.059, 10.984], [6.62, 9.999, 7.563], [1.799, 3.466, 8.512], [5.679, 4.941, 7.338], [5.818, 0.955, 5.39], [1.731, 7.205, 10.784], [1.825, 1.175, 6.245], [6.09, 8.926, 11.621], [1.164, 7.209, 6.456], [4.845, 2.131, 5.941], [5.746, 4.946, 5.706], [6.389, 3.588, 9.637], [6.593, 7.476, 12.187], [1.703, 10.051, 6.251], [0.968, 3.178, 11.286], [3.53, 0.559, 13.88], [7.775, 6.474, 11.711], [7.15, 9.986, 12.222], [5.318, 7.782, 7.579], [0.31, 5.913, 7.03], [3.46, 8.271, 5.904], [2.461, 3.758, 11.672], [8.858, 8.914, 8.73], [5.643, 9.071, 8.512], [2.4, 0.277, 10.412], [2.117, 8.838, 8.33], [7.311, 4.863, 5.241], [4.976, 3.59, 5.189], [1.847, 2.175, 7.533], [2.095, 8.552, 6.731], [9.449, 7.518, 9.296], [1.716, 9.741, 12.527], [8.292, 0.701, 10.26], [9.296, 1.217, 6.071], [8.591, 4.177, 15.542], [3.267, 3.729, 9.151], [4.357, 10.012, 8.83], [9.771, 6.56, 8.056], [8.332, 6.824, 10.238], [6.4, 3.652, 8.022], [5.002, 7.804, 5.979], [8.697, 2.614, 5.495], [0.308, 7.657, 10.178], [8.28, 0.032, 5.522], [0.158, 10.472, 9.818], [7.226, 4.968, 11.742], [4.627, 9.386, 12.138], [9.23, 0.02, 9.074], [8.416, 0.453, 11.895], [2.918, 8.268, 10.588], [6.719, 10.214, 5.926], [3.318, 1.574, 5.668], [5.481, 2.404, 7.451], [0.465, 5.236, 14.317], [0.902, 0.176, 11.309], [8.514, 4.124, 6.053], [0.789, 1.718, 11.881], [6.064, 8.851, 5.301], [6.015, 4.055, 11.15], [1.372, 6.825, 12.35], [1.253, 4.799, 7.763], [3.303, 9.652, 13.081], [6.357, 2.427, 21.987], [8.848, 9.39, 19.581], [7.822, 2.425, 23.38], [1.259, 0.172, 16.24], [10.271, 4.134, 20.164], [1.104, 5.928, 21.99], [1.105, 9.432, 21.987], [1.107, 2.431, 21.997], [9.08, 9.441, 21.789], [3.868, 7.681, 23.746], [7.774, 0.815, 19.344], [2.916, 3.828, 14.951], [0.299, 2.374, 14.662], [6.674, 4.173, 23.809], [3.831, 9.442, 21.791], [0.806, 0.702, 18.085], [5.107, 4.27, 20.162], [3.867, 4.179, 23.757], [5.244, 7.676, 22.28], [7.827, 5.924, 23.379], [10.248, 2.471, 18.157], [1.43, 7.68, 23.799], [9.083, 2.428, 21.798], [5.238, 0.678, 22.279], [7.075, 3.981, 17.146], [0.638, 4.466, 16.58], [2.344, 2.152, 18.473], [10.488, 0.681, 22.282], [4.64, 0.678, 20.113], [8.867, 1.992, 14.84], [3.743, 9.319, 19.749], [6.68, 7.676, 23.805], [3.875, 5.817, 19.615], [6.373, 0.709, 17.66], [7.827, 9.429, 23.376], [4.026, 2.598, 19.628], [10.263, 0.618, 20.093], [2.346, 7.706, 16.812], [2.577, 5.928, 23.376], [6.354, 9.427, 21.99], [2.575, 2.429, 23.384], [9.114, 4.18, 23.753], [10.173, 9.392, 18.077], [1.423, 0.678, 23.808], [5.34, 0.702, 15.994], [2.596, 7.491, 19.67], [10.158, 7.76, 20.122], [8.403, 5.666, 17.506], [9.114, 0.677, 23.754], [0.315, 5.958, 18.505], [2.577, 4.197, 20.11], [9.042, 5.852, 19.548], [6.671, 0.678, 23.805], [8.279, 1.705, 12.959], [3.865, 0.681, 23.753], [1.426, 4.182, 23.811], [10.492, 7.68, 22.277], [8.946, 2.395, 19.718], [1.098, 7.84, 18.33], [10.491, 4.177, 22.285], [5.373, 6.5, 17.935], [9.081, 5.93, 21.793], [9.119, 7.682, 23.746], [3.834, 5.925, 21.793], [2.576, 9.432, 23.374], [3.832, 2.433, 21.798], [5.239, 4.174, 22.284], [2.171, 9.84, 18.711], [6.355, 5.924, 21.994], [1.245, 4.032, 18.624], [5.112, 7.73, 20.147], [5.529, 2.465, 18.224], [3.427, 9.851, 16.141], [7.833, 3.998, 19.214], [3.014, 5.081, 17.899], [0.084, 9.196, 14.602], [0.05, 5.725, 12.707], [9.065, 0.126, 15.202], [1.203, 3.772, 15.028], [3.231, 8.51, 14.244], [6.227, 7.905, 18.624], [3.796, 5.938, 15.999], [5.61, 4.354, 15.902], [9.632, 5.546, 16.162], [9.855, 10.189, 12.195], [4.924, 9.319, 18.101], [2.281, 5.848, 10.129], [10.018, 7.202, 15.863], [0.755, 3.146, 9.696], [7.607, 2.07, 16.615], [4.82, 2.41, 14.241], [7.693, 7.437, 19.624], [7.325, 9.239, 18.054], [9.047, 6.609, 12.764]]}, "structure_after_r2SCAN": {"cell_angstrom": [10.5, 10.5, 29.0], "elements": "O O O O Si O Si O O O O O Si O O Si Si Si O Si Si O O O Si O Si O O Si O O O Si O O O O O Si Si O O Si O O O O O Si Si O O O O O O Si Si O Si O O O Si Si O O Si O O Si O Hf Hf O O O O O O O O O O O O Hf O O Hf Hf O O O Hf Hf O O Hf O Hf Hf O Hf Hf Hf Hf O O Hf O Hf O O O O O O O O O O Hf O O O O Hf Hf Hf Hf O O O O Hf O Hf O O Hf O O La O O La Ge O Ge O Ge La O Ge O O O O O O La O O O", "tags": "0100111100100001010001101111000100100000111011001000101111110001101011012121122222111221122212221112111211211122221211112111212221121222222121111111111111111111111111", "positions_angstrom": [[7.958, 3.794, 7.55], [6.268, 8.709, 9.954], [5.118, 6.359, 5.249], [9.864, 5.05, 5.999], [2.932, 9.598, 9.513], [10.234, 4.308, 11.666], [3.223, 4.582, 10.586], [5.817, 2.721, 12.079], [9.252, 0.925, 7.701], [0.346, 1.408, 5.568], [4.68, 4.907, 11.138], [6.62, 9.999, 7.563], [1.799, 3.466, 8.512], [5.679, 4.941, 7.338], [5.818, 0.955, 5.39], [1.716, 7.238, 10.793], [1.825, 1.175, 6.245], [6.181, 8.876, 11.565], [1.164, 7.209, 6.456], [4.845, 2.131, 5.941], [5.746, 4.946, 5.706], [6.396, 3.626, 9.617], [6.612, 7.426, 12.193], [1.703, 10.051, 6.251], [0.833, 3.199, 11.202], [3.959, 0.459, 13.882], [7.806, 6.413, 11.75], [7.251, 9.898, 12.213], [5.318, 7.782, 7.579], [0.31, 5.913, 7.03], [3.46, 8.271, 5.904], [2.307, 3.761, 11.677], [8.858, 8.914, 8.73], [5.643, 9.071, 8.512], [2.412, 0.374, 10.331], [2.117, 8.838, 8.33], [7.311, 4.863, 5.241], [4.976, 3.59, 5.189], [1.847, 2.175, 7.533], [2.095, 8.552, 6.731], [9.444, 7.513, 9.295], [1.88, 9.97, 12.501], [8.37, 0.686, 10.3], [9.296, 1.217, 6.071], [9.146, 3.898, 15.425], [3.239, 3.724, 9.208], [4.357, 10.012, 8.83], [9.771, 6.56, 8.056], [8.382, 6.806, 10.296], [6.4, 3.652, 8.022], [5.002, 7.804, 5.979], [8.697, 2.614, 5.495], [0.323, 7.648, 10.128], [8.28, 0.032, 5.522], [0.208, 10.446, 9.752], [7.215, 4.925, 11.769], [4.715, 9.379, 11.983], [9.256, 0.013, 9.068], [8.539, 0.346, 11.914], [2.849, 8.356, 10.619], [6.719, 10.214, 5.926], [3.318, 1.574, 5.668], [5.481, 2.404, 7.451], [0.775, 4.908, 14.089], [0.936, 0.213, 11.244], [8.514, 4.124, 6.053], [0.623, 1.742, 11.779], [6.064, 8.851, 5.301], [6.049, 3.978, 11.146], [1.27, 6.912, 12.359], [1.253, 4.799, 7.763], [3.454, 9.713, 12.971], [7.135, 2.06, 21.739], [9.573, 9.038, 19.356], [8.599, 2.057, 23.131], [1.925, -0.156, 16.059], [11.048, 3.768, 19.924], [1.882, 5.56, 21.742], [1.882, 9.064, 21.738], [1.884, 2.063, 21.748], [9.857, 9.073, 21.541], [4.646, 7.314, 23.497], [8.534, 0.475, 19.169], [3.493, 3.681, 14.603], [0.872, 2.107, 14.489], [7.452, 3.805, 23.561], [4.609, 9.074, 21.542], [1.528, 0.363, 17.887], [5.851, 3.898, 19.94], [4.644, 3.812, 23.508], [6.022, 7.308, 22.032], [8.604, 5.557, 23.13], [10.987, 2.142, 17.902], [2.207, 7.312, 23.55], [9.86, 2.061, 21.549], [6.016, 0.31, 22.031], [7.673, 3.789, 17.043], [1.318, 4.196, 16.318], [3.078, 1.796, 18.231], [11.266, 0.313, 22.033], [5.454, 0.288, 19.752], [9.436, 1.743, 14.807], [4.504, 8.917, 19.483], [7.457, 7.308, 23.557], [4.643, 5.438, 19.375], [7.093, 0.437, 17.523], [8.604, 9.061, 23.127], [4.736, 2.241, 19.39], [11.026, 0.285, 19.863], [3.05, 7.315, 16.588], [3.354, 5.56, 23.127], [7.131, 9.059, 21.742], [3.353, 2.061, 23.136], [9.892, 3.812, 23.504], [10.903, 9.025, 17.87], [2.2, 0.31, 23.56], [6.046, 0.301, 15.884], [3.367, 7.12, 19.44], [10.931, 7.412, 19.902], [9.122, 5.391, 17.354], [9.891, 0.309, 23.506], [1.081, 5.614, 18.295], [3.318, 3.842, 19.86], [9.814, 5.51, 19.335], [7.449, 0.31, 23.556], [8.415, 1.513, 13.084], [4.642, 0.313, 23.504], [2.203, 3.814, 23.562], [11.269, 7.313, 22.029], [9.696, 2.072, 19.467], [1.847, 7.494, 18.136], [11.268, 3.809, 22.036], [6.27, 5.95, 17.765], [9.859, 5.563, 21.545], [9.896, 7.314, 23.498], [4.611, 5.558, 21.545], [3.353, 9.064, 23.126], [4.609, 2.065, 21.55], [6.016, 3.806, 22.036], [2.935, 9.491, 18.466], [7.133, 5.556, 21.745], [1.987, 3.684, 18.354], [5.884, 7.323, 19.918], [6.206, 2.217, 18.003], [4.063, 9.494, 15.948], [8.58, 3.686, 19.061], [3.773, 4.699, 17.658], [0.608, 8.917, 14.485], [0.065, 5.664, 12.684], [9.629, -0.09, 15.234], [1.785, 3.528, 14.707], [3.255, 8.479, 14.014], [6.982, 7.491, 18.394], [4.495, 5.564, 15.746], [6.242, 3.981, 15.683], [10.278, 5.231, 15.944], [9.981, 10.071, 12.122], [5.58, 8.682, 17.808], [2.358, 5.891, 10.215], [10.597, 6.896, 15.624], [0.689, 3.14, 9.617], [8.277, 1.849, 16.591], [5.555, 2.075, 14.162], [8.467, 7.103, 19.418], [7.997, 8.926, 17.904], [9.036, 6.494, 12.864]]}, "run_times": ["melt and quench of 2 cells with the learned potential PET-MAD, 64 runs (166 atoms): 2,904 to 7,029 s each on 4 vCPUs (AMD EPYC, Intel Xeon).", "r²SCAN relaxation, 128 runs (166 atoms): 100 to 1,535 s each on 16 vCPUs (AMD EPYC, Intel Xeon).", "HSE06 single point, 4 runs (166 atoms): 404 to 807 s each on 16 vCPUs (AMD EPYC, Intel Xeon)."]}